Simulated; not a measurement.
{"formula": "HfZrPd2", "space_group": "P4/mmm", "property": "optical response and colour of a metal", "method": {"name": "r²SCAN", "program": "dft", "known_error": "In our tests on 21 metals, its reflectance near 633 nm missed the measured one by 4 percentage points in the median, but by 19 to 28 in copper, TiN and AuAl₂, and in an earlier test by 38 in VN."}, "notes": ["The spectrum is that of independent particles, without local fields or spin–orbit coupling. The free electrons' damping isn't calculated, but taken as 0.1 eV. The transitions between bands are smeared by 0.1 eV, and their lifetimes, which would smooth peaks and dips, are left out.", "A reflectance is a flat surface's at normal incidence, and the colour is that of its mirror reflection in daylight. They and ε are means over polarisations. The film is free-standing and has that mean ε, and the sunlight is AM1.5G. The sphere is far smaller than the wavelength, and a value for a range is a mean over photon energy. The dip is the lowest clear local minimum from 390 to 750 nm, and its place is only rough.", "The lowest plasmon is taken as the first energy at which ε₁ rises through zero with an ε₂ under 2, or under 5 if that zero is sharp. The strongest peak of energy loss can lie far higher. Over 8 eV ε₁ often grazes zero, so the plasmon can be many eV wide, and another zero could have counted. Its energy hasn't been tested against measurement."], "caution": "The crystal's structure or ground state is in some doubt; see the notes after the results.", "values": {"unscreened_plasma_energy_of_free_electrons_eV": 6.41, "least_unscreened_plasma_energy_over_polarisations_eV": 6.34, "polarisation_of_plasmon_and_onset": "none, as they are those of the mean ε", "lowest_plasmon_eV": 11.61, "interband_onset_eV": null, "reflectance_percent": {"450 nm": 23, "550 nm": 68, "633 nm": 70, "650 nm": 70}, "permittivity_at_633_nm": {"ε1": -11, "ε2": 9.6}, "dip_in_reflectance": {"wavelength_nm": 420, "reflectance_percent": 19}, "interband_ε2": {"0.5 eV": 52, "0.75 eV": 44, "1 eV": 21, "1.25 eV": 14, "1.5 eV": 15, "2 eV": 8.5, "3 eV": 3.7, "5 eV": 12}, "plasmonic_quality_−ε1/ε2_at_633_nm": 1.1, "colour_CIELAB": {"L*": 84, "a*": -7, "b*": 44, "C*": 44}, "sunlight_absorbed_by_an_opaque_piece_percent": 33, "daylight_through_a_10_nm_film_percent": 52, "width_of_hyperbolic_range_eV": 0.0, "absorption_of_a_small_sphere_in_water_um2_per_um3": {"400 to 700 nm": 32, "700 to 1350 nm": 4.5}, "mean_interband_ε2_from_800_to_2500_nm": 27}, "structure": {"cell": {"a": 4.716, "c": 3.302}, "sites": [["Hf", "1a", 0, 0, 0], ["Zr", "1c", 0.5, 0.5, 0], ["Pd", "2e", 0, 0.5, 0.5]], "relaxed_in": "r²SCAN", "starting_structure": "a calculated one from the Alexandria database"}, "ground_state": {"method": "r²SCAN", "program": "dft", "energy_above_hull_meV_per_atom": 97, "magnetic_order": "none"}, "notes_on_the_results": {"notes": ["The free electrons' plasma energy is 6.41 eV (6.3 across c and 6.5 along c). The mean ε₁ first rises through zero at 2.67 eV, but with an ε₂ of 3.9 that is too damped to count as a plasmon. With such a loss a zero counts only if its width is under a fifth of its energy, and this one's width is 0.78 eV. The lowest zero that is sharp, or has little loss, is the plasmon at 11.61 eV.", "Up to 8 eV, the mean ε₂ of the transitions between bands has a local peak of 15 at 4.6 eV. It is already over 1 at 0.3 eV, the lowest energy that is looked at, so no onset is given. A clear window, in which it stays under 1 just above the plasmon, is looked for only where the plasmon lies under 5 eV.", "Between 0.5 and 5 eV, a small sphere of it in water absorbs with its most prominent peak at 2.43 eV, where its cross-section for each volume is 69 μm² per μm³ and ε is −3.0 + 3.6i for the polarisation that absorbs most. The sphere's plasmon needs ε₁ near −3.5 and a small ε₂.", "From 4.78 eV to 4.88 eV, ε₁ is negative for one polarisation and positive for another, and that is the widest of several such stretches. But to count as hyperbolic it has to be larger in size than ε₂ in both, and no such range is 0.05 eV wide. Within that stretch it comes nearest at 4.84 eV, where ε is 0.44 + 14i across c and −0.45 + 13i along c.", "The remaining notes are on the crystal's structure and ground state.", "Another structure of this formula, one from OQMD in space group Amm2, lies 96 meV per atom below the crystal."]}, "run_times": {"this_property": ["r²SCAN single point with independent-particle optics (4 atoms, 784 k-points, 392-point k-mesh for the optics, 82 bands, k·p interpolation between the k-points): 44 s on 4 vCPUs (Intel Xeon)."]}}